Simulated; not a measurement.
{"property": "binding of a point defect to a dislocation", "host": "GaAs", "host_structure": "zinc-blende", "dislocation": "90° Shockley partial", "burgers_vector": "1/6⟨112⟩, 2.31 Å long", "line": "⟨110⟩", "glide_plane": "{111}", "core": "Ga core", "form": "glide set, with the double-period reconstruction", "defect": "interstitial O", "series": ["Interstitials at the 90° Shockley partial (Ga core; double period) in GaAs, by defect", "Interstitial O at the dislocations of GaAs, by dislocation"], "definition": "The defect's energy in the perfect crystal less that at its best place found at the core, each over the same cell without it, so that a positive value means attraction. The defect is defined by the atoms added and removed, and may take any shape. The main value has the Fermi level at the middle of each method's own gap, and on each side the charge that HSE06 makes stable there, among those found. The cores' own bands keep their filling.", "cell": "A periodic cell of 576 atoms, 16.0 Å long along the line, has two straight dislocations of opposite sign, joined by a ribbon of intrinsic stacking fault. Each lies 20 Å from the nearest other, and the cell was strained to cancel its mean stress, except along the line. The two cores are chemically unlike, and can carry opposite charges, which shifts each one's electrostatic potential. One dislocation takes the defect.", "method": "Plane-wave PAW DFT in our DFT code, at 0 K, with no vibrations or spin–orbit coupling. Every run has a cutoff of 330 eV (the middle of its fade, and below the program's default for many elements), with our DFT code's larger frozen core for As, and Gaussian smearing of 0.01 eV. r²SCAN relaxed the structures, at its own lattice. The values in HSE06 and a dielectric-dependent r²SCAN hybrid (8.6% exact exchange, which is 1/ε∞ in r²SCAN) are single points on those. Each supercell's energy follows our DFT code's search for lower electronic states, magnetic ones included. The reference is a perfect supercell of 576 atoms with the same length along the line. Forces are under 0.02 eV/Å, at the k-point (¼, ¼, ¼). Charged cells have Kumagai and Oba's correction, with r²SCAN's static permittivity (a mean of 13.7), and the two cells are aligned by the potential at the atoms farthest from the cores. A charge counts only where our own test finds its carriers bound to the defect, and not spread through the cell or along a core. A carrier that only a hybrid's own relaxation would trap is missed.", "search": "At the core the learned potential PET-MAD made 96 relaxations, from unlike hollows and other places and from random leaps. At each charge of the main search another learned potential relaxed 76 starts. In 72 more in all, the interstitial had changed places with a near atom. DFT relaxed 15 structures: the lowest of those, and at other charges its own lowest and some with a bond opened. The perfect crystal was searched likewise, with 6 in DFT.", "known_errors": "This kind of calculation missed its small check against measurements. In Si, r²SCAN binds neutral O 44% and neutral B 90% more strongly than measured, and neutral Au 53% more weakly, though measurements average over sites. A weaker check of sites, mostly against images of nitride alloys, passed with 9 of 10: in eight cases in GaN, AlN and diamond (four from one experiment) r²SCAN puts the solute on the observed side of the core, as its size alone would, and in GaN it picks the dislocation that gathers more Al, but not the one that gathers more Mg. Binding energies in other hosts, and the charge levels, are unchecked. In 15 repeats, a cell with 1.8 times the atoms changed r²SCAN's binding by 0.025 eV (3%) on average, and by up to 0.08 eV (20%) for a charged dopant in GaAs. In 5, a longer line changed it by 0.016 eV (1%) on average. In 29 random cases, two searches from different seeds, one twice as wide and neither with exchanges of atoms, gave main values within 0.05 eV in 25. For a vacancy and an interstitial in SiC they differed by 0.6 and 0.7 eV (19 and 66%). In 6 cases the energy at some charge differed by over 0.1 eV, so the other charges and the levels are less sure. On 67 bindings in 14 semiconductors, r²SCAN in VASP differed by 0.024 eV (2%) on average, and at most by 0.18 eV (43%), for Cu in InP. That leaves out five in which VASP ended in another spin state, and those in which it gave no value. In 58 tests of r²SCAN, PBEsol and RPBE on small cells, these settings gave forces within 0.5% of those at 600 eV with the default cores.", "doubts": ["A charged defect's binding here includes the electrostatic potential of a charged line, which depends on the distance to the other core, and in a real crystal on its screening."], "charge": {"at_the_core": 2, "in_the_perfect_crystal": 0}, "binding_energy_eV": {"r²SCAN": 1.5, "HSE06": 1.55, "dielectric-dependent r²SCAN hybrid": 1.55}, "agreement": "All find attraction. They span 0.05 eV, or 3% of their mean size.", "by_charge": {"+2": {"r²SCAN at the core": "3 Ga at 1.85–1.99 Å, 0.0 μB", "r²SCAN in the perfect crystal": "leaves holes in a band"}, "+1": {"r²SCAN at the core": "2 Ga at 1.78–1.81 Å, 1.0 μB", "r²SCAN in the perfect crystal": "not calculated"}, "0": {"r²SCAN at the core": "2 Ga at 1.78–1.81 Å, 0.0 μB", "r²SCAN in the perfect crystal": "1 As + 1 Ga at 1.75–1.81 Å, 0.0 μB", "binding_eV": {"r²SCAN": 1.41, "HSE06": 1.37}}, "−2": {"r²SCAN at the core": "changes the other dislocation's bonds, probably by passing carriers to it", "r²SCAN in the perfect crystal": "4 Ga at 2.05–2.06 Å, 0.0 μB"}}, "charge_levels": {"about": "Transitions between the charges that count, in eV above the perfect crystal's valence edge, so with no shallow, hydrogen-like ones. HSE06 has only the charges that r²SCAN makes stable, or nearly so, in or near its gap, at the core or in the crystal. The core's are given only within the window in which the clean core stays neutral, as judged by the clean array's bands and by opening a bond to trap two carriers. Here it's narrowed by a deeper trap, which separate runs found by relaxing a guest's charged form without the guest.", "r²SCAN": {"crystal's_gap": 0.96, "in_the_perfect_crystal": "none found", "window": [0.25, 0.82], "at_the_core": {"+2/0": 0.52}, "binding_eV_with_the_Fermi_level_at_the_window's_ends": [1.95, 1.41]}, "HSE06": {"crystal's_gap": 1.36, "in_the_perfect_crystal": {"0/−2": 1.26}, "window": [0.48, 1.19], "at_the_core": {"+2/0": 0.77}, "binding_eV_with_the_Fermi_level_at_the_window's_ends": [1.95, 1.37]}}, "by_place": {"about": "r²SCAN's binding at each unlike place that it relaxed, with the charge 0 there and in the perfect crystal. It leaves out 1 where the defect didn't hold that charge or the other dislocation changed, which may be lower.", "columns": ["x from the core's middle (Å)", "y", "the clean site's volume (% over the crystal's)", "nearest atoms", "binding (eV)"], "rows": [[1.6, -0.1, 2.4, "2 Ga at 1.78–1.81 Å", 1.41], [-1.7, 0.0, 1.9, "2 Ga at 1.77–1.81 Å", 1.38], [-1.8, -0.2, 2.6, "2 Ga at 1.80–1.81 Å", 1.3], [-1.4, -2.5, 4.9, "1 As + 1 Ga at 1.76–1.84 Å", 0.92]]}, "structures_in_r²SCAN": {"about": "Of the main states. Atoms are given in Å from the guest, with z along the line, and at the core y normal to {111}. The crystal's nearest neighbours are 2.45 Å apart. An interstitial's clean site is the six nearest atoms of the clean cell. A Löwdin charge depends on its basis, and suits only a comparison of the two places.", "clean_core": {"period_ang": 8.02, "in_8.02_ang_of_line": {"rings_of_3_4_5_or_7_atoms": {"5": 4, "7": 8}, "atoms_without_their_four_usual_neighbours": {"Ga bonded to 3 As and 1 Ga": 4}}, "shortest_and_longest_bonds_ang": {"Ga–As": [2.4, 2.6], "Ga–Ga": [2.47, 2.47]}, "least_and_greatest_bond_angle_deg": [92, 136]}, "at_the_core": {"ang_from_the_core's_middle": 1.5, "side": "the extra half-plane's (compressed)", "clean_site's_Voronoi_volume_percent_over_the_crystal's": 1.1, "electron's_potential_energy_at_the_clean_site_over_the_far_atoms'_eV": 0.55, "nearest_atoms": "3 Ga at 1.85–1.99 Å", "host_atoms_that_moved_over_0.3_bonds": 1, "Lowdin_charge_e": -0.71, "moment_added_to_the_cell_muB": 0.0, "charge_correction_eV": 0.2, "atoms": ["O 0.00 0.00 0.00", "Ga 1.83 0.18 0.09", "Ga -1.19 0.06 1.55", "Ga -1.20 0.11 -1.58", "As -2.60 -1.08 -0.03", "As 1.96 2.59 0.09", "As 2.68 -0.88 -1.91", "As -1.47 2.50 -1.89", "As 2.68 -0.88 2.11", "As -1.50 2.45 2.04", "Ga -1.67 -3.40 0.06", "Ga 0.82 3.31 -1.93", "As -0.67 -0.89 3.79", "Ga 0.77 3.29 2.09", "As -0.91 -0.72 -3.98", "Ga 1.53 -0.08 -3.90", "Ga -2.59 3.34 0.08", "Ga 2.20 -3.31 -1.87"]}, "in_the_perfect_crystal": {"nearest_atoms": "1 As + 1 Ga at 1.75–1.81 Å", "host_atoms_that_moved_over_0.3_bonds": 0, "Lowdin_charge_e": -0.73, "moment_added_to_the_cell_muB": 0.0, "relaxation_volume_from_the_cell's_pressure_ang3": 13.2, "atoms": ["O 0.00 0.00 0.00", "As 1.16 -0.89 -0.96", "Ga -0.40 0.22 1.75", "Ga -0.15 0.04 -2.79", "As -0.24 2.64 1.59", "As -2.62 -0.75 1.58", "Ga 3.38 0.07 -0.59", "Ga 0.99 -3.29 -0.58", "As -0.18 2.48 -2.53", "Ga -1.33 3.30 -0.50", "As -2.46 -0.75 -2.53", "Ga -3.62 0.07 -0.51", "As 0.98 -0.76 3.47", "As 3.26 2.51 -0.53", "Ga 2.11 3.34 1.49", "As -1.35 -4.01 -0.53", "Ga -2.51 -3.20 1.49"]}}, "run_times": ["r²SCAN relaxation of the host alone in the dipole's cell, with a search for lower electronic states, in our DFT code (576 atoms): 49 s on one H100.", "a search of a defect's sites and shapes, with the learned potential PET-MAD, 2 runs (576 atoms): 313 to 526 s each on 16 vCPUs (AMD EPYC).", "r²SCAN relaxation of the defect in the dipole's cell, with a search for lower electronic states, in our DFT code, 15 runs (577 atoms): 47 to 153 s each on one H100.", "relaxations with a learned potential, and not DFT, 11 runs (577 atoms): 6 to 19 s each on one shared H100.", "r²SCAN relaxation of the host after the guest has left, in the dipole's cell, with a search for lower electronic states, in our DFT code, 2 runs (576 atoms): 71 to 99 s each on one H100.", "HSE06 single point of the defect in the dipole's cell, with a search for lower electronic states, in our DFT code, 2 runs (577 atoms): 116 to 121 s each on one H100.", "HSE06 single point of the host alone in the dipole's cell, with a search for lower electronic states, in our DFT code (576 atoms): 87 s on one H200.", "r²SCAN relaxation of carriers that the clean core traps, in the dipole's cell, with a search for lower electronic states, in our DFT code, 2 runs (576 atoms): 49 to 93 s each on one H200.", "HSE06 single point of carriers that the clean core traps, in the dipole's cell, with a search for lower electronic states, in our DFT code (576 atoms): 87 s on one H200.", "dielectric-dependent r²SCAN hybrid single point of the defect in the dipole's cell, with a search for lower electronic states, in our DFT code (577 atoms): 145 s on one H100.", "dielectric-dependent r²SCAN hybrid single point of the host alone in the dipole's cell, with a search for lower electronic states, in our DFT code (576 atoms): 120 s on one H200.", "r²SCAN relaxation of the host alone in the perfect supercell, with a search for lower electronic states, in our DFT code (576 atoms): 41 s on one H100.", "r²SCAN relaxation of the defect in the perfect supercell, with a search for lower electronic states, in our DFT code, 6 runs (577 atoms): 47 to 52 s each on one H100.", "HSE06 single point of the defect in the perfect supercell, with a search for lower electronic states, in our DFT code, 2 runs (577 atoms): 106 to 123 s each on one H100.", "HSE06 single point of the host alone in the perfect supercell, with a search for lower electronic states, in our DFT code (576 atoms): 87 s on one H200.", "dielectric-dependent r²SCAN hybrid single point of the defect in the perfect supercell, with a search for lower electronic states, in our DFT code (577 atoms): 141 s on one H100.", "dielectric-dependent r²SCAN hybrid single point of the host alone in the perfect supercell, with a search for lower electronic states, in our DFT code (576 atoms): 114 s on one H200."]}